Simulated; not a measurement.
{"formula": "Ba2Pt2Al", "space_group": "C2/c", "property": "Bader charges", "method": {"name": "r²SCAN, with Bader's analysis of the density", "program": "our DFT code", "known_error": "In our tests on over 100 crystals, our DFT code's and VASP's mean charges of an element differed by 0.01 e in the median, and by about 0.3 e at most, in perchlorates, where our DFT code's match a calculation with all the electrons."}, "notes": ["A Bader charge is not an oxidation state: in a salt it's usually smaller, and in an alloy it also counts how the atoms share the space.", "Our own script averages the atoms' charges, and gives any maximum of the density on a bond between two like atoms of a non-metal or metalloid to those atoms.", "Electrons between the atoms, as in an electride, count as an atom's unless the density has a maximum there.", "The values leave out spin–orbit coupling."], "values": {"mean_charges_e": {"Ba": 1.18, "Pt": -1.77, "Al": 1.19}, "mean_basin_volumes_Å3": {"Ba": 26.7, "Pt": 31.3, "Al": 15.1}}, "structure": {"cell": {"a": 10.402, "b": 6.374, "c": 8.066, "beta": 101.49}, "sites": [["Ba", "8f", 0.1497, 0.1249, 0.1456], ["Pt", "8f", 0.1233, 0.3738, 0.5049], ["Al", "4e", 0, 0.5929, 0.25]], "relaxed_in": "r²SCAN", "starting_structure": "a calculated one from the Alexandria database"}, "ground_state": {"method": "r²SCAN", "program": "our DFT code", "energy_above_hull_meV_per_atom": 51, "magnetic_order": "none"}, "run_times": {"this_property": ["Our DFT code, r²SCAN single point with Bader charges (10 atoms, 384 k-points): 27 s on 16 vCPUs (Intel Xeon)."]}}